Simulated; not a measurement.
{"formula": "CaMg2Rh2", "space_group": "P4/mbm", "property": "orbital make-up of the electronic states", "method": {"name": "r²SCAN, with Löwdin's projections of the states", "program": "our DFT code", "known_error": "In our tests on 61 crystals, our DFT code and VASP agreed within 0.05 eV on a centre and 1 point on a share nine times in ten, but another choice of orbitals often changes a share by 10 to 60% of itself, and typically moves a centre by 0.1 eV, or by 0.3 for an early metal's d and 0.7 for a metal's p."}, "notes": ["Our DFT code projects the states on free atoms' orbitals, made orthogonal by Löwdin's method, and our own script averages over energy, so counts and shares are approximate.", "A shell's centre is the mean energy of the middle 80% of its filled states, over all its element's atoms, and its marks are the means around their 10% and 90% points. Its count includes its share of the bonds, so a formally empty shell has one too.", "Energies are from the Fermi level, and states are counted down to −12 eV. A shell may have gaps between its marks, so its centre is a mean and needn't be a level. Weight in a distant band can pull a mark far out, and the centre too.", "Densities of states are of both spins, and are converged to about 5%, except beside narrow peaks and in dips. Those at the Fermi level are averaged over about 0.1 eV, so beside a steep edge they take in its tail.", "The empty d shell of Ca is projected on for the shares, and not for the counts.", "The d shell of Ca is wide enough to take in part of the neighbours' states, so its weight at the Fermi level can be too high."], "caution": "Some of these results are doubtful; see the notes after them.", "values": {"filled_shells": {"Rh 4d": {"electrons_per_atom": 9.0, "centre_eV": -1.64, "lower_mark_eV": -2.9, "upper_mark_eV": -0.7}}, "states_at_the_fermi_level_per_eV_per_atom": 0.3, "mean_states_per_eV_per_atom_in_ranges_from_the_fermi_level": {"−1.5 to 0 eV": 1.24, "−0.3 to 0 eV": 0.36, "0 to 0.3 eV": 0.3, "0 to 1.5 eV": 0.34}, "shares_at_the_fermi_level_percent": {"Rh 4d": 42, "Ca 3d": 13, "the rest": 45}, "states_at_the_fermi_level_per_eV_per_atom_of_its_element": {"Ca 3d": 0.19, "Rh 4d": 0.31}}, "structure": {"cell": {"a": 7.618, "c": 3.047}, "sites": [["Ca", "2a", 0, 0, 0], ["Mg", "4g", 0.1288, 0.6288, 0], ["Rh", "4h", 0.3348, 0.8348, 0.5]], "relaxed_in": "r²SCAN", "starting_structure": "a calculated one from the Alexandria database"}, "ground_state": {"method": "r²SCAN", "program": "our DFT code", "energy_above_hull_meV_per_atom": 73, "magnetic_order": "none"}, "notes_on_the_results": {"notes": ["Within 1.5 eV of the Fermi level the density of states, per eV and atom and averaged over about 0.1 eV, is highest (1.90) at −0.95 eV. It stays above half of that from −2.68 to −0.48 eV, which reaches beyond those 1.5 eV. Within 1.5 eV of the Fermi level it is lowest (0.30) at the Fermi level.", "The rest of the states lies in shells that aren't named, such as most elements' outer s, or in no orbital, as between the atoms. At the Fermi level it is so large that the named shells are a poor description. Most metals' empty p shells aren't projected on, so their neighbours' counts and shares take in part of that weight."]}, "run_times": {"this_property": ["Our DFT code, r²SCAN single point with density of states, 2 runs (10 atoms, 300 k-points, 1,782-point k-mesh for the density of states): 10 to 17 s each on 16 vCPUs.", "Of these, the runs added for the analysis of the shells (methods run: r²SCAN) used 2.7 vCPU-minutes.", "Of these, the runs added for the analysis of the Fermi level (methods run: r²SCAN) used 4.5 vCPU-minutes.", "A calculation may also rest on runs that weren't added for it."]}}